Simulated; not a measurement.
{"formula": "Ba2IrO4", "space_group": "I4/mmm", "property": "Raman spectrum", "method": {"name": "harmonic modes at Γ, from force constants by displacements in r²SCAN", "program": "The DFT code, with our own scripts for the modes and their symmetries", "known_error": "In our tests on 8 metals, half of 23 measured Raman lines were met within 2.1%, but three were 13 to 15% off."}, "notes": ["The lines' areas aren't calculated.", "Scattering by magnons is left out.", "The k-points can move a metal's low modes far: in our tests a denser mesh raised one by half in one metal, and made a large imaginary one real in another.", "Wavevectors q are in the reciprocal axes of the conventional cell.", "The values leave out spin–orbit coupling.", "The remaining notes are on the crystal's structure and ground state.", "Without a U, r²SCAN can turn an insulating oxide or halide with moments into a metal.", "The magnetic orders were compared without spin–orbit coupling, which is strong on Ir, and can change which is lowest.", "r²SCAN can give a metal moments that are too large, or that the real one lacks, and can choose the wrong order."], "caution": "Some of these results are doubtful; see the notes after them.", "values": {"lines_allowed_by_symmetry": 4, "strongest_line_cm-1": null, "strongest_line_percent_of_area": null, "strongest_line_efficiency_1e-9_per_cm_per_sr": null, "total_efficiency_1e-9_per_cm_per_sr": null, "lines": [{"frequency_cm-1": 95, "symmetry": "Eg", "kinetic_energy_and_motion": "Ba 99%"}, {"frequency_cm-1": 154, "symmetry": "A1g", "kinetic_energy_and_motion": "Ba 100%"}, {"frequency_cm-1": 236, "symmetry": "Eg", "kinetic_energy_and_motion": "O 99%"}, {"frequency_cm-1": 516, "symmetry": "A1g", "kinetic_energy_and_motion": "O 100%; stretches Ir–O"}], "optical_modes_by_where_symmetry_allows_them": {"Raman": "2A1g + 2Eg", "infrared": "3A2u + 4Eu", "neither Raman nor infrared": "B2u"}}, "structure": {"cell": {"a": 4.011, "c": 13.372}, "sites": [["Ba", "4e", 0, 0, 0.3546], ["Ir", "2a", 0, 0, 0], ["O", "4c", 0, 0.5, 0], ["O", "4e", 0, 0, 0.1544]], "relaxed_in": "r²SCAN", "starting_structure": "a calculated one from the Materials Project"}, "ground_state": {"method": "r²SCAN", "program": "dft", "energy_above_hull_meV_per_atom": 14, "magnetic_order": "ferromagnetic", "kind_of_order_is_decided_in_this_method": false}, "notes_on_the_results": {"notes": ["In r²SCAN the crystal has no gap, so any laser would be in resonance.", "Its harmonic spectrum, by frozen waves, has a mode of 103i cm⁻¹ at q = (1/2, 1/2, 0), so the crystal may distort at 0 K, and all of this is for the undistorted structure. r²SCAN can invent an imaginary mode in a magnetic metal: in our test it gave a stable ferromagnet (hcp Co) a large one, in two programs.", "The remaining notes are on the crystal's structure and ground state.", "The magnetic order is undecided, since the lowest states are too close to rank with confidence.", "Spin–orbit coupling takes the ground state's largest spin moment from 0.41 to 0.21 μB."]}, "run_times": {"this_property": ["r²SCAN finite-difference Γ-point phonons with their ground state (7 atoms, 800 k-points, spin-polarised): 3.1 min on 16 vCPUs (AMD EPYC)."]}}